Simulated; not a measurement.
{"formula": "Sc6RhO12", "space_group": "R-3", "property": "refractive index and optical absorption", "method": {"name": "r²SCAN by independent particles, moved to HSE06's gap, without excitons, local fields, phonons or spin–orbit coupling", "program": "dft", "known_error": "We have no test on magnets, and in our tests on 54 other crystals with direct gaps over 1.2 eV, it missed the refractive index measured below the gap by 3% on average."}, "notes": ["The onsets share the error of HSE06's gap. In our one test on a magnet of a 4d or 5d metal HSE06's gap was about 2 eV wider than the measured one, and in 44 magnetic insulators of 3d metals it missed by 0.7 eV on average.", "The remaining notes are on the crystal's structure and ground state.", "r²SCAN can choose the wrong magnetic order, or give one to a crystal that really has none."], "caution": "Some of these results are doubtful; see the notes after them.", "values": {"refractive_index_at_long_wavelengths": 2.72, "electronic_permittivity": 7.42, "refractive_index_at_589_nm": 2.43, "refractive_index_at_589_nm_by_polarisation": {"across c": 2.55, "along c": 2.19}, "birefringence_at_long_wavelengths": 0.063, "birefringence_at_589_nm": 0.775, "abbe_number": null, "onset_of_direct_absorption_at_1_per_μm_eV": 1.49, "onset_above_band_gap_eV": 0.08, "onset_of_direct_absorption_at_10_per_μm_eV": 1.6, "direct_absorption_at_589_nm_per_μm": 31, "efficiency_of_an_ideal_solar_cell_0.5_μm_thick_by_direct_absorption_percent": 30.1}, "structure": {"cell": {"a": 9.207, "c": 8.731}, "sites": [["Sc", "18f", 0.0357, 0.2512, 0.6404], ["Rh", "3a", 0, 0, 0], ["O", "18f", 0.026, 0.218, 0.3956], ["O", "18f", 0.029, 0.1891, 0.8816]], "relaxed_in": "r²SCAN", "starting_structure": "a calculated one from the Alexandria database"}, "ground_state": {"method": "r²SCAN", "program": "dft", "energy_above_hull_meV_per_atom": 68, "magnetic_order": "antiferromagnetic"}, "notes_on_the_results": {"notes": ["Every transition is moved up by 0.75 eV, which makes the least direct gap 1.47 eV, as in HSE06. The band gap in HSE06 is 1.42 eV, and without phonons nothing is absorbed between the two.", "The transition across r²SCAN's least direct gap is forbidden or nearly so: its Kane energy 2|p|²/m is under 0.01 eV. No transition at that point up to 3.0 eV higher has a mean Kane energy of 1 eV.", "The polarisations' onsets lie close together: their spread, from where one reaches 1 per μm to where all do, is 0.07 eV.", "Up to 8 eV, the mean ε₂, smoothed by 0.1 eV, has peaks of 11 at 1.8 eV and 3.9 at 5.1 eV.", "Light of 589 nm lies above the direct gap, so the index there is the real part of a complex one, which we haven't tested and which can change fast with the wavelength. The mean index doesn't rise from 656 nm to 486, where it is 2.99 and 1.76, so it has no Abbe number.", "Sunlight (AM1.5G) offers 32.2 mA/cm² above the band gap of 1.42 eV, of which a film 500 nm thick on a mirror, with no reflection at its front, absorbs 29.3 by direct transitions. With only the radiative loss of a perfect absorber with that gap, a film's efficiency would be 30.1%. That is as uncertain as the absorption near the edge.", "The shift exceeds the gap that it corrects, so the strength of the absorption near the edge is uncertain. Where that absorption is strong, the index is uncertain too, even at long wavelengths. In a magnet one shift for all transitions is crude, and those within an ion's own shell, which colour many such crystals, are missing.", "The order of its spins splits polarisations that the given structure makes alike, so the spread of the onsets is unsure, and the birefringence may owe something to that order.", "The remaining notes are on the crystal's structure and ground state.", "Without a U, the gap in r²SCAN of a compound with moments on an open d shell can be several times too narrow.", "The ground state leaves out spin–orbit coupling, which is strong on Rh, and can change or remove the moments, and with them the order and any gap."]}, "run_times": {"this_property": ["HSE06 single point with band energies (38 atoms, 18 k-points, bands at 8 k-points, spin-polarised): 2.3 min on 16 vCPUs (AMD EPYC).", "r²SCAN single point with independent-particle optics (38 atoms, 80 k-points, 20-point k-mesh for the optics, 324 bands, k·p interpolation between the k-points, spin-polarised): 4.0 min on 16 vCPUs (AMD EPYC).", "r²SCAN single point with independent-particle optics (38 atoms, 80 k-points, 1 k-point for the optics, 117 empty bands, spin-polarised): 65 s on 16 vCPUs (AMD EPYC).", "Together these used 2.0 vCPU-hours."]}}